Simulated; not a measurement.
{"formula": "Cs3Hf2P5S18", "space_group": "Cc", "property": "orbital make-up of the electronic states", "method": {"name": "r²SCAN+rVV10, with Löwdin's projections of the states", "program": "our DFT code", "known_error": "In our tests on 61 crystals, our DFT code and VASP agreed within 0.05 eV on a centre and 1 point on a share nine times in ten, but another choice of orbitals often changes a share by 10 to 60% of itself, and typically moves a centre by 0.1 eV, or by 0.3 for an early metal's d and 0.7 for a metal's p."}, "notes": ["Our DFT code projects the states on free atoms' orbitals, made orthogonal by Löwdin's method, and our own script averages over energy, so counts and shares are approximate.", "A shell's centre is the mean energy of the middle 80% of its filled states, over all its element's atoms, and its marks are the means around their 10% and 90% points. Its count includes its share of the bonds, so a formally empty shell has one too.", "Energies are from the valence-band top, and states are counted down to −17 eV. A shell may have gaps between its marks, so its centre is a mean and needn't be a level. Weight in a distant band can pull a mark far out, and the centre too.", "The shares of the highest filled and the lowest empty state are means over any states that are degenerate with them. Those within 0.3 eV can differ, since a flatter band nearby can outweigh that state.", "The rest of the states lies in shells that aren't named, such as most elements' outer s, or in no orbital, as between the atoms. Most metals' empty p shells aren't projected on, so their neighbours' counts and shares take in part of that weight.", "The empty d shell of Cs isn't projected on, so the other atoms' shares take in part of that weight.", "These states are calculated without spin–orbit coupling, which would split Cs 5p and Hf 5d.", "The remaining notes are on the crystal's structure and ground state.", "The gap in r²SCAN+rVV10 is typically 20 to 30% too narrow, by our tests."], "values": {"filled_shells": {"Cs 5p": {"electrons_per_atom": 6.0, "centre_eV": -7.25, "lower_mark_eV": -7.4, "upper_mark_eV": -7.0}, "Hf 5d": {"electrons_per_atom": 2.6, "centre_eV": null, "lower_mark_eV": null, "upper_mark_eV": -0.8}, "P 3p": {"electrons_per_atom": 2.8, "centre_eV": null, "lower_mark_eV": null, "upper_mark_eV": -3.6}, "S 3p": {"electrons_per_atom": 4.6, "centre_eV": -2.2, "lower_mark_eV": -5.9, "upper_mark_eV": -0.4}}, "shares_within_0.3_eV_of_the_valence_band_top_percent": {"S 3p": 94, "Hf 5d": 1, "P 3p": 1, "the rest": 3}, "shares_within_0.3_eV_of_the_conduction_band_bottom_percent": {"Hf 5d": 50, "S 3p": 25, "P 3p": 5, "the rest": 20}, "shares_of_the_highest_filled_state_percent": {"S 3p": 95, "Hf 5d": 2, "P 3p": 1, "the rest": 3}, "shares_of_the_lowest_empty_state_percent": {"Hf 5d": 48, "S 3p": 25, "P 3p": 5, "the rest": 22}}, "structure": {"cell": {"a": 9.333, "b": 9.864, "c": 34.042, "beta": 94.36}, "sites": [["Cs", "4a", 0, 0.0998, 0], ["Cs", "4a", 0.0085, 0.3945, 0.2047], ["Cs", "4a", 0.4216, 0.1388, 0.8903], ["Hf", "4a", 0.0631, 0.0855, 0.7903], ["Hf", "4a", 0.4558, 0.2942, 0.0994], ["P", "4a", 0.0288, 0.2447, 0.8744], ["P", "4a", 0.0376, 0.1473, 0.6944], ["P", "4a", 0.0935, 0.2763, 0.515], ["P", "4a", 0.1637, 0.4666, 0.0804], ["P", "4a", 0.2397, 0.1919, 0.3097], ["S", "4a", 0.0228, 0.1825, 0.304], ["S", "4a", 0.0342, 0.0416, 0.8652], ["S", "4a", 0.1038, 0.3209, 0.9252], ["S", "4a", 0.118, 0.3164, 0.8258], ["S", "4a", 0.1332, 0.4924, 0.5189], ["S", "4a", 0.1474, 0.2565, 0.7382], ["S", "4a", 0.1586, 0.1126, 0.648], ["S", "4a", 0.1619, 0.2241, 0.4638], ["S", "4a", 0.1664, 0.2634, 0.0872], ["S", "4a", 0.1904, 0.18, 0.5627], ["S", "4a", 0.2964, 0.3568, 0.2789], ["S", "4a", 0.301, 0.2059, 0.3708], ["S", "4a", 0.3181, 0.0117, 0.2909], ["S", "4a", 0.3616, 0.2536, 0.1697], ["S", "4a", 0.3617, 0.462, 0.5997], ["S", "4a", 0.3829, 0.2465, 0.0248], ["S", "4a", 0.4883, 0.4731, 0.7228], ["S", "4a", 0.4997, 0.0397, 0.1102]], "relaxed_in": "r²SCAN+rVV10", "starting_structure": "a measured one from the Crystallography Open Database"}, "ground_state": {"method": "r²SCAN+rVV10", "program": "our DFT code", "energy_above_hull_meV_per_atom": 0, "magnetic_order": "none"}, "notes_on_the_results": {"notes": ["Part of Hf 5d lies far down, among the s bands, which pull its lower mark down to −11.1 eV, and can pull its centre too, which comes out at −3.23 eV, so neither is given as a value.", "Part of P 3p lies far down, among the s bands, which pull its lower mark down to −12.9 eV, and can pull its centre too, which comes out at −7.48 eV, so neither is given as a value.", "The highest energy at which Cs 5p holds most of the states is −6.99 eV, and the next band begins 1.15 eV above that."]}, "run_times": {"this_property": ["Our DFT code, r²SCAN+rVV10 single point with density of states (56 atoms, 48 k-points, 192-point k-mesh for the density of states): 20 min on 16 vCPUs (AMD EPYC)."]}}